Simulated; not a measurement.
{"material": "RhTe on diamond(111)", "family": "contacts to diamond", "design": {"semiconductor": "diamond", "face": "(111)", "contact": "RhTe", "termination": null}, "name": "RhTe on diamond(111)", "semiconductor": "diamond", "semiconductor_face": "(111)", "contact": "RhTe", "contact_structure": "relaxed from COD 4124647", "contact_space_group": "P6_3/mmc", "spin": "none, so any magnetic order is left out", "terminating_element": null, "segregated_element": null, "method": "Periodic cells of alternating semiconductor and contact, each with two interfaces and its own orientation of the contact, which takes the strain. The learned potential PET-MAD chose each cell's endings and arrangement. Our DFT code then relaxed all but the semiconductor's middle in r²SCAN (PAW, 480 eV). A barrier joins r²SCAN's Fermi level to the bulk's HSE06 band edges through the electrostatic potential in that middle, with spin–orbit coupling in the valence edge. It and the interface energy are means of the cell's two interfaces. The interface energy is against the bulk semiconductor and the strained contact, whose strain energy is the learned potential's, at the chemical potentials given, which are in the middle of any range that is left free, and against the pure element for any added atoms. That with no reservoir has each cell at the potentials that favour it least, of those that the two crystals allow. A relaxation has settled once its forces are under 0.12 eV/Å and the next step promises under 0.03 eV, or once they are under 0.35 eV/Å and two steps have gained under 0.03 eV.", "check_against_measurements": {"summary": "This method failed its comparison with measurements on such contacts. Against published hole barriers of 38 contacts on bare or terminated diamond, it was 0.62 eV off (root mean square), and 0.31 eV too high on average. The difference between two contacts or terminations was 0.66 eV off, which ties with the 0.67 eV of predicting none. Compounds and interface energies are unchecked. That comparison came before terminated faces were made to keep their order, and a rerun of most of those cases was no better. The calculated gap is 5.30 eV, against a measured 5.47 (as quoted by Baumann and Nemanich, Journal of Applied Physics 83, 2072, 1998). So these values are this method's, and aren't known to be a real contact's.", "properties": {}}, "notes": ["every interface is clean and at 0 K; the search lets the outer 3 to 4 Å of each crystal mix, which for a reactive metal can take up most or all of the contact, as that may be only 11 Å thick", "the search is short and can miss the lowest arrangement, and the barriers have no image lowering or band bending", "the k-mesh is shifted to leave out the zone's centre, so states at a band's very edge aren't sampled; a negative barrier means that the Fermi level lies in the band, and its size is rough", "VASP supplied the band edges' small steps from the k-mesh to the true extrema, and the spin–orbit shift"], "caution": "Some of these results are doubtful; see the notes after them.", "electron_barrier_eV": 4.02, "hole_barrier_eV": 1.28, "hse06_band_gap_eV": 5.3, "interface_energy_J_per_m2": 3.36, "interface_energy_with_no_reservoir_J_per_m2": 3.45, "values_are": "means over the cells", "cells_without_a_result": 0, "barrier_standard_error_eV": 0.26, "barrier_standard_error_is": "from the difference between a cell's two interfaces", "chemical_potentials_against_the_elements_eV": {"C": 0.0, "Rh": -0.34, "Te": -0.34}, "cells": [{"contact_face": "(0001)", "contact_strains_percent": [-4.4, -4.4], "area_angstrom2": 38.4, "formula": "C140Rh16Te17", "electron_barrier_eV": 4.0, "hole_barrier_eV": 1.29, "interface_energy_J_per_m2": 3.41, "rough_electron_barriers_at_the_semiconductors_upper_and_lower_faces_from_the_field_in_its_middle_eV": [3.54, 4.47], "k_mesh": [6, 6, 1], "largest_force_eV_per_angstrom": 0.213, "relaxation_settled": false, "thickest_mixed_layer_angstrom": 0.0, "contact_atoms": 33, "contact_atoms_over_3.6_angstrom_from_the_semiconductors": 23, "structure_from_the_learned_potential": {"lattice_angstrom": [[-1.259, 6.541, 0.0], [-5.035, -4.361, 0.0], [0.38, 1.1, 38.457]], "species": ["Te", "Te", "Te", "Rh", "Rh", "Rh", "Te", "Te", "C", "C", "C", "C", "C", "C", "C", "C", "C", "C", "C", "C", "C", "C", "C", "C", "C", "C", "C", "C", "C", "C", "C", "C", "C", "C", "C", "C", "C", "C", "C", "C", "C", "C", "C", "C", "C", "C", "C", "C", "C", "C", "C", "C", "C", "C", "C", "C", "C", "C", "C", "C", "C", "C", "C", "C", "C", "C", "C", "C", "C", "C", "C", "C", "C", "C", "C", "C", "C", "C", "C", "C", "C", "C", "C", "C", "C", "C", "C", "C", "C", "C", "C", "C", "C", "C", "C", "C", "C", "C", "C", "C", "C", "C", "C", "C", "C", "C", "C", "C", "C", "C", "C", "C", "C", "C", "C", "C", "C", "C", "C", "C", "C", "C", "C", "C", "C", "C", "C", "C", "C", "C", "C", "C", "C", "C", "C", "C", "C", "C", "C", "C", "C", "C", "C", "C", "C", "C", "C", "C", "Rh", "Te", "Te", "Te", "Rh", "Rh", "Rh", "Te", "Te", "Te", "Rh", "Rh", "Rh", "Te", "Te", "Te", "Rh", "Rh", "Rh", "Te", "Te", "Te", "Rh", "Rh", "Rh"], "cartesian_positions_angstrom": [[-4.168, 2.798, -15.361], [-5.347, -0.64, -15.358], [-1.781, 0.056, -15.359], [-5.02, -0.199, -12.738], [-2.352, 0.113, -12.74], [-3.957, 2.274, -12.744], [-2.517, 4.366, -12.622], [-5.033, -2.906, -12.401], [-3.792, 2.187, -10.59], [-5.028, -0.011, -10.592], [-2.505, 0.019, -10.593], [-2.513, 4.363, -10.497], [-3.812, -2.191, -10.448], [-1.224, 2.161, -10.443], [0.003, 0.043, -10.447], [-2.512, 2.895, -10.079], [-1.245, 5.102, -10.08], [-2.528, -1.446, -10.085], [-3.774, 0.73, -10.095], [-5.033, 2.914, -9.998], [-1.258, 0.727, -9.996], [-5.035, -1.447, -9.996], [-1.26, 5.094, -8.474], [-2.516, 2.899, -8.474], [-2.526, -1.452, -8.475], [-3.776, 0.726, -8.491], [-5.027, 2.908, -8.449], [-5.034, -1.444, -8.448], [-1.262, 0.721, -8.449], [-5.033, 1.452, -7.965], [-3.771, 3.635, -7.962], [-1.26, 3.637, -7.963], [-5.037, -2.906, -7.939], [-2.519, 1.448, -7.96], [-1.264, -0.729, -7.962], [-3.778, -0.721, -7.955], [-5.029, 1.449, -6.422], [-3.769, 3.636, -6.415], [-5.031, -2.909, -6.406], [-1.263, 3.637, -6.418], [-3.775, -0.724, -6.411], [-2.52, 1.451, -6.414], [-1.254, -0.727, -6.42], [-5.038, 0.002, -5.902], [-1.258, 2.183, -5.907], [-3.772, -2.18, -5.9], [-2.515, 4.367, -5.902], [-3.775, 2.18, -5.905], [0.006, -0.005, -5.904], [-2.514, -0.006, -5.905], [-5.037, 0.001, -4.36], [-3.775, -2.181, -4.362], [-3.777, 2.178, -4.365], [-1.256, 2.178, -4.366], [-2.517, 0.001, -4.366], [-2.52, 4.363, -4.362], [-1.258, 6.542, -4.362], [-5.033, -1.453, -3.852], [-1.262, 5.088, -3.851], [-3.774, 0.725, -3.851], [-5.034, 2.907, -3.851], [-1.26, 0.725, -3.851], [-2.516, 2.907, -3.854], [-2.52, -1.451, -3.851], [-5.036, -1.454, -2.313], [-1.259, 5.088, -2.313], [-3.777, 0.727, -2.313], [-5.036, 2.907, -2.313], [-1.259, 0.727, -2.313], [-2.518, 2.907, -2.313], [-2.518, -1.454, -2.313], [-3.777, -0.727, -1.799], [-5.036, 1.454, -1.799], [-2.518, 1.454, -1.799], [-3.777, 3.634, -1.799], [-5.036, -2.907, -1.799], [-1.259, 3.634, -1.799], [-1.259, -0.727, -1.799], [-3.777, -0.727, -0.257], [-5.036, 1.454, -0.257], [-2.518, 1.454, -0.257], [-3.777, 3.634, -0.257], [-5.036, -2.907, -0.257], [-1.259, 3.634, -0.257], [-1.259, -0.727, -0.257], [-2.518, 0.0, 0.257], [-3.777, 2.18, 0.257], [-1.259, 2.18, 0.257], [-2.518, 4.361, 0.257], [-3.777, -2.18, 0.257], [-5.036, 0.0, 0.257], [-1.259, 6.541, 0.257], [-2.518, 0.0, 1.799], [-3.777, 2.18, 1.799], [-1.259, 2.18, 1.799], [-2.518, 4.361, 1.799], [-3.777, -2.18, 1.799], [-5.036, 0.0, 1.799], [-1.259, 6.541, 1.799], [-1.259, 0.727, 2.313], [-2.518, 2.907, 2.313], [-5.036, -1.454, 2.313], [-1.259, 5.088, 2.313], [-2.518, -1.454, 2.313], [-3.777, 0.727, 2.313], [-5.036, 2.907, 2.313], [-1.262, 0.726, 3.849], [-2.512, 2.902, 3.848], [-5.036, -1.454, 3.852], [-1.254, 5.088, 3.856], [-2.511, -1.454, 3.851], [-3.779, 0.727, 3.853], [-5.035, 2.908, 3.854], [-5.045, -2.912, 4.356], [-3.773, -0.722, 4.353], [-3.765, 3.627, 4.355], [-5.035, 1.457, 4.371], [-1.256, 3.633, 4.37], [-1.255, -0.727, 4.366], [-2.52, 1.451, 4.366], [-3.769, 3.629, 5.89], [-3.768, -0.721, 5.889], [-5.043, -2.906, 5.891], [-2.524, 1.448, 5.924], [-1.258, -0.727, 5.92], [-5.031, 1.454, 5.924], [-1.253, 3.626, 5.926], [-3.775, -2.182, 6.328], [-5.022, -0.003, 6.419], [-2.518, 4.354, 6.415], [-1.268, 2.168, 6.435], [-5.034, -4.353, 6.415], [-3.771, 2.184, 6.431], [-2.516, 0.001, 6.433], [-3.77, -2.18, 7.819], [-2.514, 4.369, 8.015], [-1.246, 6.532, 8.03], [-5.042, -0.001, 8.037], [-3.775, 2.19, 8.051], [-2.526, -0.005, 8.058], [-1.24, 2.168, 8.063], [-5.029, 2.965, 8.415], [-2.566, -1.481, 8.414], [-1.259, 5.086, 8.422], [-4.98, -1.487, 8.425], [-1.243, 0.704, 8.508], [-3.79, 0.727, 8.505], [-2.502, 2.923, 8.507], [-3.756, -2.186, 10.093], [-2.719, 3.442, 10.74], [-0.612, 0.62, 10.855], [-4.088, 0.225, 10.828], [-1.191, 4.979, 12.099], [-2.462, 1.492, 12.33], [-4.737, -1.877, 12.812], [-5.462, 2.376, 13.978], [-2.879, -0.44, 14.128], [-1.676, 3.346, 14.195], [-2.096, 5.501, 15.676], [-3.407, 1.792, 15.47], [-4.658, -1.756, 15.664], [-5.022, 0.404, 17.151], [-1.307, 1.136, 17.115], [-3.805, 3.98, 17.122], [-2.136, 5.473, 18.631], [-3.373, 1.841, 18.632], [-4.646, -1.791, 18.643], [-1.668, 3.337, 20.155], [-2.95, -0.395, 20.156], [-5.537, 2.577, 20.143], [-2.124, 5.473, 21.819], [-3.386, 1.837, 21.565], [-4.644, -1.796, 21.798]]}, "structure_relaxed_in_r2scan": {"lattice_angstrom": [[-1.259, 6.541, 0.0], [-5.035, -4.361, 0.0], [0.087, 1.575, 38.498]], "species": ["Te", "Te", "Te", "Rh", "Rh", "Rh", "Te", "Te", "C", "C", "C", "C", "C", "C", "C", "C", "C", "C", "C", "C", "C", "C", "C", "C", "C", "C", "C", "C", "C", "C", "C", "C", "C", "C", "C", "C", "C", "C", "C", "C", "C", "C", "C", "C", "C", "C", "C", "C", "C", "C", "C", "C", "C", "C", "C", "C", "C", "C", "C", "C", "C", "C", "C", "C", "C", "C", "C", "C", "C", "C", "C", "C", "C", "C", "C", "C", "C", "C", "C", "C", "C", "C", "C", "C", "C", "C", "C", "C", "C", "C", "C", "C", "C", "C", "C", "C", "C", "C", "C", "C", "C", "C", "C", "C", "C", "C", "C", "C", "C", "C", "C", "C", "C", "C", "C", "C", "C", "C", "C", "C", "C", "C", "C", "C", "C", "C", "C", "C", "C", "C", "C", "C", "C", "C", "C", "C", "C", "C", "C", "C", "C", "C", "C", "C", "C", "C", "C", "C", "Rh", "Te", "Te", "Te", "Rh", "Rh", "Rh", "Te", "Te", "Te", "Rh", "Rh", "Rh", "Te", "Te", "Te", "Rh", "Rh", "Rh", "Te", "Te", "Te", "Rh", "Rh", "Rh"], "cartesian_positions_angstrom": [[-4.127, 2.736, -15.4], [-5.269, -0.625, -15.351], [-1.73, 0.046, -15.398], [-5.006, -0.179, -12.753], [-2.293, 0.122, -12.753], [-3.946, 2.233, -12.807], [-2.505, 4.348, -12.639], [-4.912, -2.933, -12.375], [-3.788, 2.182, -10.595], [-5.031, -0.007, -10.596], [-2.508, 0.012, -10.596], [-2.521, 4.361, -10.509], [-3.816, -2.201, -10.458], [-1.231, 2.172, -10.434], [0.001, 0.047, -10.454], [-2.515, 2.895, -10.094], [-1.251, 5.099, -10.093], [-2.532, -1.447, -10.09], [-3.776, 0.728, -10.105], [-5.023, 2.902, -9.99], [-1.269, 0.728, -10.003], [-5.039, -1.439, -10.001], [-1.258, 5.096, -8.492], [-2.521, 2.902, -8.484], [-2.528, -1.452, -8.491], [-3.777, 0.726, -8.501], [-5.025, 2.899, -8.457], [-5.038, -1.441, -8.456], [-1.274, 0.724, -8.457], [-5.031, 1.448, -7.971], [-3.775, 3.635, -7.971], [-1.264, 3.639, -7.974], [-5.036, -2.907, -7.958], [-2.527, 1.453, -7.969], [-1.265, -0.73, -7.974], [-3.776, -0.72, -7.971], [-5.036, 1.45, -6.426], [-3.773, 3.635, -6.425], [-5.034, -2.906, -6.421], [-1.264, 3.636, -6.424], [-3.773, -0.725, -6.425], [-2.524, 1.454, -6.423], [-1.261, -0.73, -6.425], [-5.033, -0.001, -5.914], [-1.26, 2.179, -5.914], [-3.773, -2.18, -5.912], [-2.518, 4.361, -5.909], [-3.778, 2.18, -5.912], [0.0, -0.002, -5.913], [-2.517, -0.0, -5.911], [-5.033, -0.002, -4.37], [-3.772, -2.179, -4.37], [-3.774, 2.18, -4.369], [-1.258, 2.179, -4.37], [-2.515, -0.0, -4.37], [-2.515, 4.364, -4.367], [-1.256, 6.541, -4.37], [-5.032, -1.456, -3.856], [-1.254, 5.089, -3.853], [-3.773, 0.726, -3.855], [-5.032, 2.908, -3.856], [-1.255, 0.724, -3.856], [-2.514, 2.908, -3.856], [-2.514, -1.453, -3.853], [-5.036, -1.454, -2.313], [-1.259, 5.088, -2.313], [-3.777, 0.727, -2.313], [-5.036, 2.907, -2.313], [-1.259, 0.727, -2.313], [-2.518, 2.907, -2.313], [-2.518, -1.454, -2.313], [-3.777, -0.727, -1.799], [-5.036, 1.454, -1.799], [-2.518, 1.454, -1.799], [-3.777, 3.634, -1.799], [-5.036, -2.907, -1.799], [-1.259, 3.634, -1.799], [-1.259, -0.727, -1.799], [-3.777, -0.727, -0.257], [-5.036, 1.454, -0.257], [-2.518, 1.454, -0.257], [-3.777, 3.634, -0.257], [-5.036, -2.907, -0.257], [-1.259, 3.634, -0.257], [-1.259, -0.727, -0.257], [-2.518, 0.0, 0.257], [-3.777, 2.18, 0.257], [-1.259, 2.18, 0.257], [-2.518, 4.361, 0.257], [-3.777, -2.18, 0.257], [-5.036, 0.0, 0.257], [-1.259, 6.541, 0.257], [-2.518, 0.0, 1.799], [-3.777, 2.18, 1.799], [-1.259, 2.18, 1.799], [-2.518, 4.361, 1.799], [-3.777, -2.18, 1.799], [-5.036, 0.0, 1.799], [-1.259, 6.541, 1.799], [-1.259, 0.727, 2.313], [-2.518, 2.907, 2.313], [-5.036, -1.454, 2.313], [-1.259, 5.088, 2.313], [-2.518, -1.454, 2.313], [-3.777, 0.727, 2.313], [-5.036, 2.907, 2.313], [-1.261, 0.72, 3.853], [-2.514, 2.901, 3.855], [-5.035, -1.455, 3.856], [-1.259, 5.085, 3.862], [-2.515, -1.458, 3.857], [-3.776, 0.73, 3.854], [-5.036, 2.905, 3.855], [-5.045, -2.914, 4.359], [-3.775, -0.718, 4.358], [-3.767, 3.624, 4.36], [-5.034, 1.452, 4.372], [-1.256, 3.63, 4.374], [-1.259, -0.73, 4.371], [-2.514, 1.449, 4.375], [-3.77, 3.619, 5.894], [-3.772, -0.726, 5.897], [-5.041, -2.916, 5.896], [-2.513, 1.446, 5.936], [-1.259, -0.733, 5.929], [-5.029, 1.447, 5.931], [-1.259, 3.625, 5.932], [-3.774, -2.188, 6.334], [-5.034, -0.009, 6.423], [-2.519, 4.351, 6.418], [-1.257, 2.171, 6.447], [-5.03, -4.365, 6.418], [-3.768, 2.173, 6.443], [-2.518, -0.005, 6.445], [-3.777, -2.187, 7.81], [-2.52, 4.359, 8.026], [-1.254, 6.534, 8.036], [-5.033, -0.014, 8.049], [-3.77, 2.185, 8.051], [-2.533, -0.018, 8.055], [-1.242, 2.162, 8.063], [-5.03, 2.96, 8.421], [-2.571, -1.492, 8.425], [-1.256, 5.08, 8.374], [-4.984, -1.495, 8.437], [-1.258, 0.697, 8.509], [-3.787, 0.723, 8.509], [-2.502, 2.912, 8.507], [-3.77, -2.204, 10.094], [-2.796, 3.408, 10.738], [-0.632, 0.655, 10.841], [-3.966, 0.185, 10.825], [-1.14, 4.962, 11.843], [-2.418, 1.512, 12.373], [-4.752, -1.779, 12.888], [-5.413, 2.381, 13.724], [-2.797, -0.391, 14.116], [-1.786, 3.54, 14.042], [-1.828, 5.677, 15.653], [-3.541, 1.857, 15.419], [-4.77, -0.965, 15.722], [-5.027, 0.854, 17.464], [-1.191, 1.454, 16.697], [-3.862, 4.296, 17.078], [-2.236, 6.067, 18.592], [-2.961, 2.086, 18.437], [-4.787, -1.594, 18.571], [-1.846, 3.774, 20.121], [-3.1, 0.005, 20.14], [-5.794, 3.049, 20.336], [-2.39, 5.924, 21.836], [-3.599, 2.271, 21.479], [-4.918, -1.309, 21.822]]}}, {"contact_face": "(0001)", "contact_strains_percent": [-6.1, -6.1], "area_angstrom2": 49.4, "formula": "C180Rh26Te24", "electron_barrier_eV": 4.04, "hole_barrier_eV": 1.26, "interface_energy_J_per_m2": 3.31, "rough_electron_barriers_at_the_semiconductors_upper_and_lower_faces_from_the_field_in_its_middle_eV": [4.27, 3.8], "k_mesh": [4, 4, 1], "largest_force_eV_per_angstrom": 0.183, "relaxation_settled": true, "thickest_mixed_layer_angstrom": 0.0, "contact_atoms": 50, "contact_atoms_over_3.6_angstrom_from_the_semiconductors": 38, "structure_from_the_learned_potential": {"lattice_angstrom": [[7.553, 0.0, 0.0], [-3.777, 6.541, 0.0], [-2.916, 3.001, 41.569]], "species": ["Te", "Te", "Te", "Te", "Rh", "Rh", "Rh", "Te", "Te", "Te", "Te", "Rh", "Rh", "Rh", "C", "C", "C", "C", "C", "C", "C", "C", "C", "C", "C", "C", "C", "C", "C", "C", "C", "C", "C", "C", "C", "C", "C", "C", "C", "C", "C", "C", "C", "C", "C", "C", "C", "C", "C", "C", "C", "C", "C", "C", "C", "C", "C", "C", "C", "C", "C", "C", "C", "C", "C", "C", "C", "C", "C", "C", "C", "C", "C", "C", "C", "C", "C", "C", "C", "C", "C", "C", "C", "C", "C", "C", "C", "C", "C", "C", "C", "C", "C", "C", "C", "C", "C", "C", "C", "C", "C", "C", "C", "C", "C", "C", "C", "C", "C", "C", "C", "C", "C", "C", "C", "C", "C", "C", "C", "C", "C", "C", "C", "C", "C", "C", "C", "C", "C", "C", "C", "C", "C", "C", "C", "C", "C", "C", "C", "C", "C", "C", "C", "C", "C", "C", "C", "C", "C", "C", "C", "C", "C", "C", "C", "C", "C", "C", "C", "C", "C", "C", "C", "C", "C", "C", "C", "C", "C", "C", "C", "C", "C", "C", "C", "C", "C", "C", "C", "C", "C", "C", "C", "C", "C", "C", "C", "C", "C", "C", "C", "C", "C", "C", "Rh", "Rh", "Rh", "Rh", "Te", "Te", "Te", "Te", "Rh", "Rh", "Rh", "Rh", "Te", "Te", "Te", "Te", "Rh", "Rh", "Rh", "Rh", "Te", "Te", "Te", "Te", "Rh", "Rh", "Rh", "Rh", "Te", "Te", "Te", "Te", "Rh", "Rh", "Rh", "Rh"], "cartesian_positions_angstrom": [[3.595, 6.412, -17.434], [-0.067, 6.486, -17.231], [1.835, 3.189, -16.879], [5.553, 3.064, -17.145], [1.556, 0.795, -15.795], [4.078, 0.269, -14.755], [5.415, 2.761, -14.585], [-1.787, 5.284, -14.118], [2.247, 5.384, -13.973], [0.199, 2.026, -13.937], [3.7, 2.051, -12.725], [1.56, 3.503, -12.322], [6.275, 0.823, -12.279], [-0.093, 5.934, -12.207], [7.498, 0.037, -10.59], [1.289, 2.24, -10.549], [2.473, 4.319, -10.54], [0.012, 4.392, -10.522], [-1.225, 6.527, -10.513], [6.298, 2.145, -10.519], [3.787, 2.174, -10.457], [1.246, 6.532, -10.47], [5.031, 4.368, -10.416], [3.762, 5.083, -10.255], [1.254, 0.746, -10.217], [0.002, 2.903, -10.101], [5.047, 2.915, -10.081], [-1.271, 5.088, -10.049], [1.266, 5.084, -10.001], [2.527, 2.908, -9.988], [3.781, 0.723, -9.979], [6.29, 0.73, -9.976], [1.258, 0.736, -8.508], [0.002, 2.912, -8.48], [3.774, 5.096, -8.461], [5.044, 2.9, -8.45], [-1.253, 5.087, -8.452], [1.263, 5.084, -8.448], [2.521, 2.91, -8.449], [6.296, 0.72, -8.433], [3.778, 0.724, -8.436], [-2.522, 5.825, -7.991], [0.007, 1.454, -7.981], [2.514, 1.454, -7.964], [3.781, 3.643, -7.978], [1.258, 3.633, -7.95], [-1.253, 3.634, -7.964], [5.038, 1.448, -7.945], [2.523, 5.81, -7.959], [0.005, 5.81, -7.938], [2.516, 1.454, -6.416], [3.788, 3.642, -6.425], [-2.518, 5.817, -6.424], [1.259, 3.637, -6.408], [0.001, 1.457, -6.425], [5.038, 1.46, -6.409], [0.004, 5.811, -6.402], [-1.258, 3.63, -6.414], [2.522, 5.814, -6.412], [-2.513, 4.367, -5.906], [-0.001, 4.358, -5.9], [2.526, 4.362, -5.905], [2.517, 0.0, -5.914], [1.256, 2.18, -5.915], [0.004, 0.003, -5.915], [6.297, 2.178, -5.901], [3.78, 2.186, -5.905], [1.264, 6.546, -5.9], [0.006, 4.356, -4.361], [-2.516, 4.358, -4.364], [2.517, -0.009, -4.37], [2.519, 4.349, -4.362], [1.258, 6.538, -4.358], [0.011, -0.002, -4.37], [1.258, 2.177, -4.376], [3.78, 2.178, -4.361], [-1.25, 2.171, -4.36], [5.043, 2.901, -3.853], [3.777, 5.085, -3.853], [6.301, 0.716, -3.851], [0.006, 2.902, -3.852], [-1.256, 5.08, -3.85], [1.266, 0.729, -3.853], [2.516, 2.894, -3.853], [1.265, 5.083, -3.849], [3.772, 0.724, -3.852], [5.036, 2.907, -2.313], [3.777, 5.088, -2.313], [6.294, 0.727, -2.313], [0.0, 2.907, -2.313], [-1.259, 5.088, -2.313], [1.259, 0.727, -2.313], [2.518, 2.907, -2.313], [1.259, 5.088, -2.313], [3.777, 0.727, -2.313], [-1.259, 3.634, -1.799], [-2.518, 5.814, -1.799], [0.0, 1.454, -1.799], [1.259, 3.634, -1.799], [0.0, 5.814, -1.799], [2.518, 1.454, -1.799], [3.777, 3.634, -1.799], [2.518, 5.814, -1.799], [5.036, 1.454, -1.799], [-1.259, 3.634, -0.257], [-2.518, 5.814, -0.257], [0.0, 1.454, -0.257], [1.259, 3.634, -0.257], [0.0, 5.814, -0.257], [2.518, 1.454, -0.257], [3.777, 3.634, -0.257], [2.518, 5.814, -0.257], [5.036, 1.454, -0.257], [0.0, 4.361, 0.257], [-1.259, 6.541, 0.257], [1.259, 2.18, 0.257], [2.518, 4.361, 0.257], [1.259, 6.541, 0.257], [3.777, 2.18, 0.257], [5.036, 4.361, 0.257], [0.0, 0.0, 0.257], [-1.259, 2.18, 0.257], [0.0, 4.361, 1.799], [-1.259, 6.541, 1.799], [1.259, 2.18, 1.799], [2.518, 4.361, 1.799], [1.259, 6.541, 1.799], [3.777, 2.18, 1.799], [5.036, 4.361, 1.799], [0.0, 0.0, 1.799], [-1.259, 2.18, 1.799], [1.259, 5.088, 2.313], [3.777, 0.727, 2.313], [2.518, 2.907, 2.313], [3.777, 5.088, 2.313], [6.294, 0.727, 2.313], [5.036, 2.907, 2.313], [-1.259, 5.088, 2.313], [1.259, 0.727, 2.313], [0.0, 2.907, 2.313], [1.262, 5.096, 3.85], [3.777, 0.732, 3.852], [2.52, 2.901, 3.851], [3.779, 5.087, 3.852], [6.295, 0.732, 3.852], [5.036, 2.906, 3.847], [-1.26, 5.091, 3.851], [1.261, 0.728, 3.86], [0.0, 2.906, 3.851], [2.527, 5.823, 4.36], [-0.005, 5.821, 4.358], [1.261, 3.632, 4.348], [5.035, 1.457, 4.368], [3.78, 3.631, 4.366], [-1.261, 3.635, 4.362], [2.518, 1.45, 4.377], [0.003, 1.453, 4.374], [-2.517, 5.818, 4.372], [2.518, 5.819, 5.891], [1.254, 3.628, 5.883], [-0.008, 5.823, 5.898], [3.778, 3.629, 5.912], [5.038, 1.459, 5.915], [-1.258, 3.635, 5.908], [0.003, 1.453, 5.94], [2.51, 1.452, 5.94], [-2.521, 5.818, 5.934], [2.507, 4.364, 6.362], [1.258, 6.537, 6.378], [0.008, 4.369, 6.375], [-2.515, 4.363, 6.421], [-1.256, 2.184, 6.43], [3.772, 2.174, 6.43], [7.547, -0.003, 6.441], [1.259, 2.188, 6.454], [2.514, -0.0, 6.457], [2.518, 4.361, 7.893], [5.03, -0.001, 7.924], [-0.002, 4.36, 7.919], [5.029, 4.346, 8.013], [6.294, 2.178, 8.027], [3.785, 2.181, 8.023], [3.76, 6.538, 8.062], [1.26, 2.194, 8.104], [-1.247, 6.525, 8.113], [1.264, 5.084, 8.378], [5.036, 2.901, 8.432], [3.745, 5.06, 8.447], [2.536, 2.956, 8.461], [6.248, 0.712, 8.472], [-1.234, 5.04, 8.475], [-0.014, 2.955, 8.471], [3.822, 0.715, 8.488], [1.246, 0.719, 8.577], [2.794, 4.225, 10.202], [5.019, 0.356, 10.287], [-0.362, 4.153, 10.266], [0.756, 0.48, 10.632], [4.997, 2.888, 10.714], [-0.877, 6.198, 11.748], [1.173, 2.722, 11.763], [2.793, 5.961, 12.246], [3.551, 3.466, 12.914], [-0.944, 3.636, 13.255], [4.666, 0.814, 13.536], [0.736, 0.848, 13.616], [2.736, 1.846, 14.937], [0.718, 5.048, 14.875], [-1.106, 1.841, 15.16], [-2.786, 5.0, 14.732], [2.794, 4.098, 16.179], [4.186, 0.499, 16.695], [-1.124, 4.332, 16.69], [1.052, 0.471, 16.68], [4.524, 2.87, 17.958], [2.628, 6.149, 17.999], [0.799, 2.886, 17.927], [-1.162, 6.164, 18.557], [2.661, 3.941, 19.453], [4.767, 0.901, 19.84], [-1.144, 3.633, 19.709], [0.464, 0.914, 19.719], [2.591, 1.808, 21.229], [0.772, 5.049, 21.051], [-1.1, 1.802, 21.648], [-3.079, 5.117, 21.174], [2.575, 4.063, 22.746], [4.453, 0.487, 22.947], [-1.146, 4.224, 22.837], [0.846, 0.614, 23.156]]}, "structure_relaxed_in_r2scan": {"lattice_angstrom": [[7.553, 0.0, 0.0], [-3.777, 6.541, 0.0], [-3.03, 2.826, 41.543]], "species": ["Te", "Te", "Te", "Te", "Rh", "Rh", "Rh", "Te", "Te", "Te", "Te", "Rh", "Rh", "Rh", "C", "C", "C", "C", "C", "C", "C", "C", "C", "C", "C", "C", "C", "C", "C", "C", "C", "C", "C", "C", "C", "C", "C", "C", "C", "C", "C", "C", "C", "C", "C", "C", "C", "C", "C", "C", "C", "C", "C", "C", "C", "C", "C", "C", "C", "C", "C", "C", "C", "C", "C", "C", "C", "C", "C", "C", "C", "C", "C", "C", "C", "C", "C", "C", "C", "C", "C", "C", "C", "C", "C", "C", "C", "C", "C", "C", "C", "C", "C", "C", "C", "C", "C", "C", "C", "C", "C", "C", "C", "C", "C", "C", "C", "C", "C", "C", "C", "C", "C", "C", "C", "C", "C", "C", "C", "C", "C", "C", "C", "C", "C", "C", "C", "C", "C", "C", "C", "C", "C", "C", "C", "C", "C", "C", "C", "C", "C", "C", "C", "C", "C", "C", "C", "C", "C", "C", "C", "C", "C", "C", "C", "C", "C", "C", "C", "C", "C", "C", "C", "C", "C", "C", "C", "C", "C", "C", "C", "C", "C", "C", "C", "C", "C", "C", "C", "C", "C", "C", "C", "C", "C", "C", "C", "C", "C", "C", "C", "C", "C", "C", "Rh", "Rh", "Rh", "Rh", "Te", "Te", "Te", "Te", "Rh", "Rh", "Rh", "Rh", "Te", "Te", "Te", "Te", "Rh", "Rh", "Rh", "Rh", "Te", "Te", "Te", "Te", "Rh", "Rh", "Rh", "Rh", "Te", "Te", "Te", "Te", "Rh", "Rh", "Rh", "Rh"], "cartesian_positions_angstrom": [[3.484, 6.365, -17.356], [-0.188, 6.437, -17.239], [1.667, 3.142, -16.941], [5.422, 3.017, -17.106], [1.48, 0.787, -15.818], [4.036, 0.375, -14.806], [5.371, 2.83, -14.561], [-1.734, 5.337, -14.113], [2.154, 5.372, -13.99], [0.152, 2.026, -13.907], [3.652, 2.057, -12.711], [1.529, 3.479, -12.337], [6.243, 0.811, -12.303], [-0.092, 5.941, -12.234], [7.489, 0.052, -10.605], [1.274, 2.247, -10.565], [2.467, 4.328, -10.547], [0.006, 4.394, -10.556], [-1.231, 6.539, -10.544], [6.294, 2.145, -10.536], [3.77, 2.192, -10.463], [1.24, 6.542, -10.484], [5.016, 4.376, -10.367], [3.746, 5.101, -10.25], [1.246, 0.755, -10.223], [-0.011, 2.911, -10.109], [5.041, 2.915, -10.086], [-1.28, 5.096, -10.082], [1.253, 5.091, -10.011], [2.515, 2.916, -10.001], [3.772, 0.739, -9.996], [6.281, 0.734, -9.978], [1.258, 0.734, -8.527], [-0.005, 2.912, -8.495], [3.774, 5.087, -8.466], [5.043, 2.904, -8.457], [-1.266, 5.084, -8.458], [1.262, 5.084, -8.461], [2.522, 2.908, -8.462], [6.29, 0.722, -8.449], [3.773, 0.727, -8.454], [-2.525, 5.82, -8.007], [0.002, 1.454, -7.988], [2.511, 1.456, -7.974], [3.781, 3.636, -7.976], [1.256, 3.632, -7.966], [-1.261, 3.634, -7.973], [5.034, 1.451, -7.952], [2.517, 5.813, -7.968], [0.0, 5.811, -7.961], [2.508, 1.449, -6.425], [3.777, 3.637, -6.421], [-2.523, 5.819, -6.432], [1.253, 3.632, -6.422], [0.006, 1.454, -6.429], [5.036, 1.458, -6.413], [-0.003, 5.812, -6.416], [-1.259, 3.632, -6.419], [2.522, 5.808, -6.42], [-2.519, 4.364, -5.919], [-0.003, 4.359, -5.907], [2.515, 4.359, -5.911], [2.513, -0.002, -5.911], [1.256, 2.181, -5.909], [-0.002, -0.001, -5.916], [6.298, 2.18, -5.909], [3.772, 2.181, -5.912], [1.26, 6.541, -5.909], [0.002, 4.36, -4.366], [-2.519, 4.364, -4.371], [2.517, -0.003, -4.366], [2.517, 4.358, -4.369], [1.256, 6.542, -4.366], [0.002, 0.005, -4.369], [1.255, 2.18, -4.368], [3.773, 2.183, -4.368], [-1.26, 2.182, -4.366], [5.032, 2.91, -3.857], [3.774, 5.09, -3.858], [6.293, 0.727, -3.856], [-0.002, 2.907, -3.854], [-1.259, 5.085, -3.855], [1.261, 0.727, -3.854], [2.514, 2.906, -3.853], [1.26, 5.089, -3.855], [3.774, 0.73, -3.855], [5.036, 2.907, -2.313], [3.777, 5.088, -2.313], [6.294, 0.727, -2.313], [0.0, 2.907, -2.313], [-1.259, 5.088, -2.313], [1.259, 0.727, -2.313], [2.518, 2.907, -2.313], [1.259, 5.088, -2.313], [3.777, 0.727, -2.313], [-1.259, 3.634, -1.799], [-2.518, 5.814, -1.799], [0.0, 1.454, -1.799], [1.259, 3.634, -1.799], [0.0, 5.814, -1.799], [2.518, 1.454, -1.799], [3.777, 3.634, -1.799], [2.518, 5.814, -1.799], [5.036, 1.454, -1.799], [-1.259, 3.634, -0.257], [-2.518, 5.814, -0.257], [0.0, 1.454, -0.257], [1.259, 3.634, -0.257], [0.0, 5.814, -0.257], [2.518, 1.454, -0.257], [3.777, 3.634, -0.257], [2.518, 5.814, -0.257], [5.036, 1.454, -0.257], [0.0, 4.361, 0.257], [-1.259, 6.541, 0.257], [1.259, 2.18, 0.257], [2.518, 4.361, 0.257], [1.259, 6.541, 0.257], [3.777, 2.18, 0.257], [5.036, 4.361, 0.257], [0.0, 0.0, 0.257], [-1.259, 2.18, 0.257], [0.0, 4.361, 1.799], [-1.259, 6.541, 1.799], [1.259, 2.18, 1.799], [2.518, 4.361, 1.799], [1.259, 6.541, 1.799], [3.777, 2.18, 1.799], [5.036, 4.361, 1.799], [0.0, 0.0, 1.799], [-1.259, 2.18, 1.799], [1.259, 5.088, 2.313], [3.777, 0.727, 2.313], [2.518, 2.907, 2.313], [3.777, 5.088, 2.313], [6.294, 0.727, 2.313], [5.036, 2.907, 2.313], [-1.259, 5.088, 2.313], [1.259, 0.727, 2.313], [0.0, 2.907, 2.313], [1.255, 5.087, 3.854], [3.774, 0.73, 3.858], [2.517, 2.906, 3.856], [3.779, 5.09, 3.855], [6.295, 0.727, 3.855], [5.035, 2.909, 3.851], [-1.263, 5.09, 3.856], [1.259, 0.727, 3.862], [-0.004, 2.905, 3.855], [2.52, 5.817, 4.358], [-0.009, 5.82, 4.363], [1.255, 3.625, 4.36], [5.036, 1.459, 4.364], [3.78, 3.632, 4.364], [-1.264, 3.635, 4.367], [2.513, 1.453, 4.378], [0.002, 1.453, 4.375], [-2.517, 5.818, 4.377], [2.524, 5.817, 5.89], [1.257, 3.629, 5.898], [-0.004, 5.818, 5.905], [3.778, 3.634, 5.906], [5.036, 1.458, 5.912], [-1.258, 3.638, 5.914], [0.003, 1.455, 5.937], [2.51, 1.452, 5.945], [-2.513, 5.82, 5.939], [2.513, 4.363, 6.365], [1.261, 6.537, 6.378], [0.008, 4.368, 6.385], [-2.518, 4.368, 6.429], [-1.255, 2.183, 6.431], [3.769, 2.178, 6.424], [7.553, 0.001, 6.435], [1.257, 2.183, 6.46], [2.52, 0.002, 6.462], [2.515, 4.363, 7.885], [5.041, -0.0, 7.923], [0.005, 4.361, 7.922], [5.033, 4.358, 8.017], [6.284, 2.184, 8.02], [3.773, 2.184, 8.01], [3.763, 6.539, 8.043], [1.253, 2.195, 8.113], [-1.249, 6.536, 8.12], [1.273, 5.084, 8.403], [5.021, 2.908, 8.417], [3.742, 5.062, 8.449], [2.532, 2.961, 8.458], [6.26, 0.724, 8.464], [-1.23, 5.044, 8.477], [-0.03, 2.954, 8.48], [3.827, 0.725, 8.471], [1.244, 0.721, 8.572], [2.743, 4.242, 10.217], [5.035, 0.358, 10.264], [-0.396, 4.119, 10.286], [0.699, 0.42, 10.621], [4.965, 2.883, 10.626], [-0.87, 6.215, 11.689], [1.17, 2.653, 11.701], [2.741, 5.949, 12.298], [3.576, 3.359, 12.906], [-0.771, 3.675, 13.349], [4.574, 0.63, 13.713], [0.87, 0.818, 13.634], [2.741, 1.838, 15.048], [0.772, 4.945, 15.086], [-1.092, 1.744, 15.023], [-2.71, 4.921, 14.548], [3.112, 4.144, 16.215], [3.966, 0.33, 16.863], [-1.348, 4.108, 16.699], [0.805, 0.264, 16.605], [4.364, 2.676, 18.048], [2.42, 5.987, 18.009], [0.551, 2.683, 18.014], [-1.437, 5.936, 18.546], [2.442, 3.778, 19.429], [4.6, 0.651, 19.779], [-1.317, 3.416, 19.758], [0.239, 0.674, 19.665], [2.39, 1.607, 21.237], [0.591, 4.84, 21.087], [-1.339, 1.555, 21.626], [-3.304, 4.903, 21.252], [2.362, 3.828, 22.772], [4.283, 0.325, 22.962], [-1.376, 3.921, 22.817], [0.512, 0.417, 23.076]]}}], "notes_on_the_results": {"notes": ["the relaxation of cell 1 stopped before it had settled, so those values aren't a fully relaxed interface's", "the search could add or remove atoms at the chemical potentials given, as if from a reservoir, and the interface energy includes what that gained; had the two crystals been their only source, with pure elements left over, the same cells would give 3.45 J/m², or less if those elements reacted in turn"]}, "run_times": ["structure search with the learned potential PET-MAD, 2 runs (173 to 230 atoms): 1,273 to 1,586 s each on 16 vCPUs (AMD EPYC).", "r²SCAN relaxation in our DFT code, 2 runs (173 to 230 atoms): 459 to 723 s each on 16 vCPUs (AMD EPYC).", "r²SCAN single point in our DFT code (173 atoms): 762 s on 16 vCPUs (AMD EPYC).", "r²SCAN single point in our DFT code (230 atoms): 182 s on 16 vCPUs (AMD EPYC)."]}